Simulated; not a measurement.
{"material": "amorphous Al₁O₁.₀₉N₀.₂₇ on Si", "family": "amorphous insulators on silicon, germanium and other cubic channels", "design": {"channel": "Si", "host": "Al", "guest": null, "share": 0.1, "nitrogen": 0.2}, "what": "one periodic stack of amorphous Al₁O₁.₀₉N₀.₂₇ and Si(001), with two interfaces", "formula": "Al59N19O76Si88", "method": "A stack is periodic, with two abrupt interfaces on Si(001), and has no native oxide, interlayer, hydrogen or fixed charge. The insulator has just enough extra anions to take the electrons of the faces' cut bonds. The insulator was melted and quenched between the faces by the learned potential PET-MAD, with every mass set to 25 u, under restraints that keep the channel whole, its back bonds free of anions, the anions apart and the film unpolarised. Then r²SCAN relaxed it for up to about eight steps at one k-point, with the channel's inner planes held, and lined up the two sides by the potentials at their atoms. The insulator's edges are medians over 6 cells of the glass alone, which PET-MAD quenched and r²SCAN relaxed. They are from PBE0 with 1/ε∞ of exact exchange, in one snapshot of PET-MAD's zero-point and 300 K vibrations. The channel's edges are HSE06's at r²SCAN's lattice, with the valence edge raised as spin–orbit coupling raises r²SCAN's. The code is our DFT code, but for the channel's lattice and spin–orbit shift and the glass's ε∞, which are VASP's.", "check_against_measurements": {"summary": "This method failed its check, against internal photoemission from one group on 12 channels and photoemission from seven groups on silicon. Between channels, a change in the insulator's conduction edge over the channel's valence edge was 0.68 eV off (root mean square), where 0.5 was allowed and predicting no change gives 0.70. A change of insulator was 0.69 eV off for electrons, against 0.64, and 0.87 for holes, against 0.92. Without silica, both were about twice as far off as predicting no change. Against internal photoemission, the conduction edges of insulators other than silica lay 0.5 eV too low on silicon, on average, and 0.5 eV too high on germanium. Barriers for holes were 0.7 eV too high on average, and Al₂O₃'s and HfO₂'s on silicon 0.9 to 2.3 eV too high. Nine of the alloy channels weren't compared, SiGe among them. The channel's gap, which the barrier for electrons subtracts, is unchecked, as are the density, the permittivity and the bonds.", "properties": {}}, "caveats": ["The potential feels no long-range field, and it sets where the ions near the interface end up, and so the interface's dipole. Melting eight pairs again in r²SCAN moved their mean barriers by up to 0.7 eV, and the standard errors leave that out.", "A stack has a gap if r²SCAN gives it over 0.3 eV at its one k-point. The others are averaged in, and the mean is unsound if they are the majority.", "By our own rule, a cell is partly crystallised if its cations' strongest Bragg peak is over half a perfect crystal's. Glassy ones have 0.15 to 0.4 of it, and some lie between.", "The hybrid's gaps of these glasses can miss those of real films by about 2 eV either way. Silica's is 9.9 eV against a measured 8.9 (Afanas'ev and Stesmans, 2000)."], "why_null": "On silicon, melts by this potential put the conduction edges of Al₂O₃, AlN and ZrO₂ 0.9 to 1.7 eV below those from internal photoemission, so such melts' barriers are left null where the cations are mostly Al or mostly Zr.", "against_photoemission": "This very pair wasn't compared. In the check's Al₂O₃ on Si, the insulator's conduction edge over the channel's valence edge is 1.37 eV below the median of 4 series of measurements (whose values span 0.6 eV), and the barrier for holes is 1.87 eV above the median of 6 series of measurements (whose values span 1.0 eV). Nitrogen moves the valence edge, and this design may miss by another amount.", "this_stack": {"electron_barrier_ev": null, "hole_barrier_ev": null, "r2scan_gap_at_one_k_point_ev": 0.179}, "mean_of_all_stacks": {"electron_barrier_ev": null, "hole_barrier_ev": null, "percent_with_a_gap": 70.0}, "partly_crystallised": false, "strongest_bragg_peak_of_the_cations": 0.186, "mean_atom_of_the_channel_faces": {"bonds_to_insulator_anions": 1.938, "bonds_to_insulator_cations": 0.188, "bonds_along_the_face": 0.0, "share_with_under_four_bonds": 0.062}, "largest_force_left_ev_angstrom": 0.152, "quench_ps": 13.8, "structure_from_learned_potential": {"lattice_angstrom": [[10.88, 0.0, 0.0], [0.0, 10.88, 0.0], [0.0, 0.0, 30.817]], "sites_fractional": [["Si", 0.0559, 0.9943, 0.4489], ["Si", 0.2297, 0.2317, 0.4433], ["Si", 0.972, 0.4923, 0.4365], ["Si", 0.294, 0.7594, 0.4409], ["Si", 0.4653, 0.997, 0.4437], ["Si", 0.7945, 0.2772, 0.4398], ["Si", 0.5421, 0.4998, 0.4414], ["Si", 0.7109, 0.738, 0.4524], ["Si", 0.1252, 0.3793, 0.3988], ["Si", 0.3693, 0.1315, 0.3955], ["Si", 0.1432, 0.8639, 0.3972], ["Si", 0.3955, 0.6149, 0.3983], ["Si", 0.6492, 0.3751, 0.3931], ["Si", 0.8916, 0.1096, 0.4046], ["Si", 0.6178, 0.8817, 0.4029], ["Si", 0.8615, 0.6409, 0.3997], ["Si", 0.0007, 0.2461, 0.3555], ["Si", 0.251, 0.0008, 0.3518], ["Si", 0.0005, 0.7515, 0.3548], ["Si", 0.2542, 0.5015, 0.3546], ["Si", 0.505, 0.2533, 0.3536], ["Si", 0.7525, 0.0004, 0.3575], ["Si", 0.5053, 0.7531, 0.354], ["Si", 0.7577, 0.5102, 0.3507], ["Si", 0.125, 0.125, 0.3089], ["Si", 0.375, 0.375, 0.3089], ["Si", 0.125, 0.625, 0.3089], ["Si", 0.375, 0.875, 0.3089], ["Si", 0.625, 0.125, 0.3089], ["Si", 0.875, 0.375, 0.3089], ["Si", 0.625, 0.625, 0.3089], ["Si", 0.875, 0.875, 0.3089], ["Si", 0.0, 0.0, 0.2648], ["Si", 0.25, 0.25, 0.2648], ["Si", 0.0, 0.5, 0.2648], ["Si", 0.25, 0.75, 0.2648], ["Si", 0.5, 0.0, 0.2648], ["Si", 0.75, 0.25, 0.2648], ["Si", 0.5, 0.5, 0.2648], ["Si", 0.75, 0.75, 0.2648], ["Si", 0.125, 0.375, 0.2207], ["Si", 0.375, 0.125, 0.2207], ["Si", 0.125, 0.875, 0.2207], ["Si", 0.375, 0.625, 0.2207], ["Si", 0.625, 0.375, 0.2207], ["Si", 0.875, 0.125, 0.2207], ["Si", 0.625, 0.875, 0.2207], ["Si", 0.875, 0.625, 0.2207], ["Si", 0.0, 0.25, 0.1765], ["Si", 0.25, 0.0, 0.1765], ["Si", 0.0, 0.75, 0.1765], ["Si", 0.25, 0.5, 0.1765], ["Si", 0.5, 0.25, 0.1765], ["Si", 0.75, 0.0, 0.1765], ["Si", 0.5, 0.75, 0.1765], ["Si", 0.75, 0.5, 0.1765], ["Si", 0.125, 0.125, 0.1324], ["Si", 0.375, 0.375, 0.1324], ["Si", 0.125, 0.625, 0.1324], ["Si", 0.375, 0.875, 0.1324], ["Si", 0.625, 0.125, 0.1324], ["Si", 0.875, 0.375, 0.1324], ["Si", 0.625, 0.625, 0.1324], ["Si", 0.875, 0.875, 0.1324], ["Si", 0.9951, 0.003, 0.0929], ["Si", 0.2443, 0.2626, 0.0874], ["Si", 0.0007, 0.4964, 0.0858], ["Si", 0.253, 0.7454, 0.0911], ["Si", 0.5064, 0.0017, 0.0879], ["Si", 0.7521, 0.2473, 0.0857], ["Si", 0.5024, 0.4994, 0.0842], ["Si", 0.7466, 0.7486, 0.0879], ["Si", 0.1263, 0.3827, 0.0355], ["Si", 0.379, 0.1369, 0.0486], ["Si", 0.1226, 0.8772, 0.0553], ["Si", 0.3692, 0.6296, 0.0419], ["Si", 0.6436, 0.3811, 0.0381], ["Si", 0.8777, 0.1108, 0.0439], ["Si", 0.6253, 0.8723, 0.0414], ["Si", 0.8736, 0.6253, 0.0443], ["Si", 0.0302, 0.2045, 0.0018], ["Si", 0.2455, 0.0018, 0.014], ["Si", 0.0035, 0.7622, 0.0084], ["Si", 0.2168, 0.5654, 0.991], ["Si", 0.4828, 0.28, 0.0045], ["Si", 0.7902, 0.9514, 0.9982], ["Si", 0.4503, 0.7955, 0.0029], ["Si", 0.7543, 0.5271, 0.989], ["N", 0.3004, 0.9175, 0.5635], ["Al", 0.2519, 0.0635, 0.5918], ["Al", 0.4344, 0.0098, 0.5387], ["N", 0.9937, 0.7147, 0.8957], ["Al", 0.4387, 0.8148, 0.6905], ["O", 0.7056, 0.232, 0.4808], ["O", 0.1094, 0.7082, 0.5516], ["Al", 0.3101, 0.2956, 0.7677], ["O", 0.1885, 0.4047, 0.7785], ["Al", 0.5988, 0.608, 0.746], ["O", 0.6304, 0.6014, 0.9758], ["Al", 0.6935, 0.0807, 0.8168], ["Al", 0.701, 0.9091, 0.5397], ["Al", 0.2171, 0.1283, 0.9336], ["Al", 0.8537, 0.6265, 0.7964], ["Al", 0.2253, 0.3178, 0.5402], ["Al", 0.3868, 0.4999, 0.6106], ["O", 0.4089, 0.6481, 0.5917], ["N", 0.8086, 0.5294, 0.8444], ["Al", 0.0762, 0.3124, 0.7471], ["O", 0.2017, 0.2732, 0.9112], ["O", 0.9267, 0.7677, 0.614], ["Al", 0.8636, 0.6647, 0.6551], ["O", 0.312, 0.0281, 0.9095], ["O", 0.5164, 0.9321, 0.7237], ["Al", 0.9049, 0.8438, 0.9181], ["Al", 0.9427, 0.1043, 0.8531], ["N", 0.2596, 0.5479, 0.9346], ["O", 0.2643, 0.4969, 0.6508], ["Al", 0.313, 0.3905, 0.924], ["O", 0.7381, 0.7665, 0.6757], ["Al", 0.4556, 0.3002, 0.685], ["O", 0.2009, 0.6504, 0.7274], ["O", 0.1596, 0.1896, 0.5693], ["O", 0.6992, 0.0521, 0.8735], ["O", 0.8661, 0.3088, 0.5545], ["Al", 0.2265, 0.8114, 0.7451], ["Al", 0.9462, 0.4296, 0.5198], ["O", 0.357, 0.3876, 0.7189], ["O", 0.768, 0.6161, 0.7476], ["Al", 0.0485, 0.5891, 0.7275], ["O", 0.4666, 0.2914, 0.7854], ["Al", 0.9992, 0.6475, 0.5865], ["O", 0.0963, 0.1329, 0.8407], ["O", 0.4052, 0.1281, 0.5821], ["Al", 0.8537, 0.6181, 0.8965], ["Al", 0.9071, 0.3785, 0.8382], ["O", 0.7232, 0.9998, 0.9513], ["Al", 0.1408, 0.873, 0.5424], ["Al", 0.6302, 0.5166, 0.8445], ["Al", 0.2528, 0.0734, 0.6955], ["Al", 0.816, 0.7733, 0.7302], ["O", 0.7039, 0.2301, 0.7878], ["O", 0.3767, 0.8779, 0.4592], ["O", 0.1223, 0.4419, 0.5336], ["O", 0.5947, 0.2574, 0.5494], ["O", 0.7743, 0.0508, 0.5382], ["N", 0.8795, 0.2502, 0.8763], ["O", 0.4765, 0.7595, 0.9504], ["Al", 0.912, 0.9312, 0.6021], ["O", 0.7851, 0.5227, 0.6397], ["O", 0.8711, 0.783, 0.7923], ["O", 0.9089, 0.527, 0.5649], ["Al", 0.4299, 0.805, 0.5859], ["O", 0.2844, 0.9039, 0.7012], ["N", 0.9069, 0.8579, 0.979], ["O", 0.0106, 0.5755, 0.7836], ["O", 0.5468, 0.0048, 0.8101], ["Al", 0.7511, 0.205, 0.5364], ["Al", 0.6043, 0.3433, 0.7595], ["N", 0.1958, 0.1677, 0.7457], ["Al", 0.0505, 0.1666, 0.6136], ["Al", 0.9449, 0.9187, 0.777], ["O", 0.5853, 0.3761, 0.8678], ["O", 0.5021, 0.8547, 0.6386], ["Al", 0.1065, 0.4466, 0.6512], ["O", 0.0692, 0.917, 0.4937], ["Al", 0.6674, 0.8834, 0.6444], ["O", 0.9211, 0.0042, 0.8994], ["O", 0.7498, 0.8933, 0.5959], ["O", 0.764, 0.296, 0.6385], ["N", 0.1481, 0.1024, 0.9846], ["O", 0.9459, 0.2402, 0.9597], ["O", 0.2398, 0.634, 0.8352], ["Al", 0.5069, 0.869, 0.7785], ["O", 0.54, 0.8892, 0.552], ["Al", 0.1376, 0.5227, 0.8143], ["O", 0.5028, 0.3965, 0.4771], ["O", 0.2823, 0.2764, 0.4901], ["O", 0.1338, 0.1213, 0.4562], ["O", 0.0081, 0.5688, 0.482], ["O", 0.025, 0.5738, 0.6359], ["Al", 0.3517, 0.5979, 0.8793], ["O", 0.353, 0.8041, 0.7834], ["N", 0.8656, 0.0554, 0.8033], ["N", 0.8282, 0.4969, 0.9406], ["O", 0.3526, 0.4304, 0.869], ["Al", 0.4335, 0.0352, 0.8594], ["N", 0.3418, 0.9037, 0.9863], ["O", 0.9492, 0.3114, 0.7849], ["O", 0.5833, 0.228, 0.7139], ["O", 0.0657, 0.433, 0.7071], ["Al", 0.1594, 0.2796, 0.8551], ["N", 0.4575, 0.6557, 0.708], ["Al", 0.8512, 0.189, 0.7659], ["O", 0.0688, 0.4175, 0.8521], ["O", 0.586, 0.4931, 0.7907], ["N", 0.7394, 0.7649, 0.9067], ["Al", 0.4416, 0.3103, 0.8415], ["O", 0.6035, 0.7472, 0.7789], ["O", 0.4002, 0.1382, 0.6822], ["Al", 0.8506, 0.3366, 0.9285], ["Al", 0.5665, 0.2793, 0.9132], ["Al", 0.6677, 0.4202, 0.6591], ["Al", 0.4753, 0.2774, 0.5865], ["O", 0.304, 0.9828, 0.8303], ["Al", 0.6011, 0.6777, 0.927], ["Al", 0.1398, 0.6826, 0.9207], ["O", 0.9128, 0.084, 0.6282], ["Al", 0.5476, 0.0758, 0.6994], ["Al", 0.796, 0.1164, 0.9156], ["N", 0.4854, 0.0858, 0.4894], ["N", 0.1142, 0.6819, 0.9802], ["Al", 0.3283, 0.552, 0.7042], ["Al", 0.5427, 0.2469, 0.4924], ["O", 0.291, 0.239, 0.8255], ["N", 0.8923, 0.3796, 0.4647], ["O", 0.6755, 0.0418, 0.6653], ["O", 0.275, 0.7766, 0.8929], ["O", 0.9472, 0.6893, 0.7041], ["O", 0.3497, 0.3792, 0.5715], ["Al", 0.8699, 0.4008, 0.6058], ["O", 0.6255, 0.449, 0.7136], ["N", 0.5074, 0.3794, 0.6349], ["O", 0.482, 0.1823, 0.8761], ["N", 0.122, 0.8966, 0.7851], ["O", 0.8822, 0.198, 0.7118], ["Al", 0.8053, 0.1535, 0.6646], ["O", 0.8741, 0.9234, 0.7262], ["O", 0.1796, 0.0982, 0.6443], ["O", 0.2521, 0.6814, 0.4836], ["O", 0.7082, 0.2453, 0.9373], ["Al", 0.1437, 0.5973, 0.5102], ["Al", 0.1893, 0.0596, 0.7985], ["Al", 0.2476, 0.8201, 0.8296], ["N", 0.4422, 0.3191, 0.9537], ["Al", 0.66, 0.9146, 0.902], ["O", 0.5234, 0.6136, 0.8797], ["O", 0.0589, 0.9615, 0.5813], ["O", 0.5014, 0.9162, 0.8921], ["Al", 0.3706, 0.8809, 0.927], ["O", 0.021, 0.3274, 0.6257], ["O", 0.7419, 0.8056, 0.4982], ["O", 0.6247, 0.6147, 0.4624]]}, "structure_after_r2scan": {"lattice_angstrom": [[10.88, 0.0, 0.0], [0.0, 10.88, 0.0], [0.0, 0.0, 30.817]], "sites_fractional": [["Si", 0.0487, 0.997, 0.4463], ["Si", 0.2247, 0.2331, 0.4419], ["Si", 0.9657, 0.4921, 0.4358], ["Si", 0.2866, 0.7585, 0.44], ["Si", 0.4596, 0.9951, 0.442], ["Si", 0.7879, 0.2756, 0.4387], ["Si", 0.537, 0.4983, 0.4389], ["Si", 0.7045, 0.7359, 0.4505], ["Si", 0.1216, 0.3819, 0.3988], ["Si", 0.366, 0.1325, 0.3949], ["Si", 0.1386, 0.8644, 0.3965], ["Si", 0.3902, 0.6144, 0.3979], ["Si", 0.6467, 0.3743, 0.3918], ["Si", 0.8865, 0.1096, 0.4042], ["Si", 0.614, 0.881, 0.4024], ["Si", 0.8577, 0.6416, 0.3993], ["Si", 0.9991, 0.2457, 0.3554], ["Si", 0.2494, 0.9996, 0.3514], ["Si", 0.9987, 0.7503, 0.3542], ["Si", 0.2519, 0.5006, 0.354], ["Si", 0.5034, 0.252, 0.353], ["Si", 0.7503, 0.9988, 0.3568], ["Si", 0.5027, 0.7512, 0.3537], ["Si", 0.7567, 0.5096, 0.3502], ["Si", 0.125, 0.125, 0.3089], ["Si", 0.375, 0.375, 0.3089], ["Si", 0.125, 0.625, 0.3089], ["Si", 0.375, 0.875, 0.3089], ["Si", 0.625, 0.125, 0.3089], ["Si", 0.875, 0.375, 0.3089], ["Si", 0.625, 0.625, 0.3089], ["Si", 0.875, 0.875, 0.3089], ["Si", 0.0, 0.0, 0.2648], ["Si", 0.25, 0.25, 0.2648], ["Si", 0.0, 0.5, 0.2648], ["Si", 0.25, 0.75, 0.2648], ["Si", 0.5, 0.0, 0.2648], ["Si", 0.75, 0.25, 0.2648], ["Si", 0.5, 0.5, 0.2648], ["Si", 0.75, 0.75, 0.2648], ["Si", 0.125, 0.375, 0.2207], ["Si", 0.375, 0.125, 0.2207], ["Si", 0.125, 0.875, 0.2207], ["Si", 0.375, 0.625, 0.2207], ["Si", 0.625, 0.375, 0.2207], ["Si", 0.875, 0.125, 0.2207], ["Si", 0.625, 0.875, 0.2207], ["Si", 0.875, 0.625, 0.2207], ["Si", 0.0, 0.25, 0.1765], ["Si", 0.25, 0.0, 0.1765], ["Si", 0.0, 0.75, 0.1765], ["Si", 0.25, 0.5, 0.1765], ["Si", 0.5, 0.25, 0.1765], ["Si", 0.75, 0.0, 0.1765], ["Si", 0.5, 0.75, 0.1765], ["Si", 0.75, 0.5, 0.1765], ["Si", 0.125, 0.125, 0.1324], ["Si", 0.375, 0.375, 0.1324], ["Si", 0.125, 0.625, 0.1324], ["Si", 0.375, 0.875, 0.1324], ["Si", 0.625, 0.125, 0.1324], ["Si", 0.875, 0.375, 0.1324], ["Si", 0.625, 0.625, 0.1324], ["Si", 0.875, 0.875, 0.1324], ["Si", 0.9948, 0.0029, 0.0929], ["Si", 0.2428, 0.2644, 0.0866], ["Si", 0.9989, 0.4962, 0.085], ["Si", 0.2514, 0.7471, 0.0906], ["Si", 0.5081, 0.9991, 0.0889], ["Si", 0.7514, 0.2458, 0.0847], ["Si", 0.5007, 0.4994, 0.084], ["Si", 0.7461, 0.7478, 0.0877], ["Si", 0.1209, 0.3799, 0.0327], ["Si", 0.3739, 0.1262, 0.0504], ["Si", 0.1175, 0.8748, 0.0543], ["Si", 0.3675, 0.6299, 0.0412], ["Si", 0.6358, 0.3766, 0.0358], ["Si", 0.8793, 0.1093, 0.0425], ["Si", 0.6231, 0.8707, 0.0411], ["Si", 0.868, 0.6216, 0.0431], ["Si", 0.0315, 0.1972, 0.9975], ["Si", 0.2398, 0.9988, 0.0128], ["Si", 0.9978, 0.7595, 0.0081], ["Si", 0.2138, 0.5665, 0.9907], ["Si", 0.4715, 0.2647, 0.0044], ["Si", 0.7879, 0.9494, 0.9982], ["Si", 0.4475, 0.7955, 0.0023], ["Si", 0.7487, 0.5204, 0.9877], ["N", 0.2838, 0.9208, 0.5627], ["Al", 0.2485, 0.0687, 0.5918], ["Al", 0.4214, 0.0083, 0.5363], ["N", 0.9892, 0.7104, 0.895], ["Al", 0.4208, 0.8096, 0.6885], ["O", 0.6965, 0.2298, 0.4788], ["O", 0.091, 0.7119, 0.551], ["Al", 0.2966, 0.292, 0.7671], ["O", 0.1777, 0.4041, 0.7758], ["Al", 0.5861, 0.599, 0.7421], ["O", 0.6248, 0.59, 0.9713], ["Al", 0.6823, 0.077, 0.8169], ["Al", 0.6838, 0.9054, 0.5383], ["Al", 0.2678, 0.1522, 0.9395], ["Al", 0.8461, 0.6172, 0.7957], ["Al", 0.2139, 0.3179, 0.539], ["Al", 0.3717, 0.4982, 0.6096], ["O", 0.3883, 0.6472, 0.5906], ["N", 0.8002, 0.5223, 0.8442], ["Al", 0.0649, 0.3098, 0.7466], ["O", 0.1958, 0.2732, 0.9108], ["O", 0.9116, 0.7651, 0.6151], ["Al", 0.8445, 0.664, 0.6565], ["O", 0.3181, 0.0309, 0.9089], ["O", 0.493, 0.9343, 0.7201], ["Al", 0.8992, 0.8391, 0.9175], ["Al", 0.9315, 0.0969, 0.8518], ["N", 0.2587, 0.5513, 0.9342], ["O", 0.2489, 0.4892, 0.6495], ["Al", 0.3019, 0.3932, 0.9224], ["O", 0.7146, 0.76, 0.675], ["Al", 0.4397, 0.2983, 0.683], ["O", 0.1851, 0.6456, 0.7255], ["O", 0.1514, 0.1873, 0.5678], ["O", 0.6923, 0.0524, 0.8736], ["O", 0.8546, 0.3059, 0.5527], ["Al", 0.2133, 0.8046, 0.7437], ["Al", 0.9361, 0.4292, 0.5188], ["O", 0.3412, 0.3822, 0.7171], ["O", 0.7555, 0.6008, 0.7486], ["Al", 0.0314, 0.5848, 0.7258], ["O", 0.4528, 0.2932, 0.7842], ["Al", 0.985, 0.6457, 0.5871], ["O", 0.0834, 0.1263, 0.8374], ["O", 0.3995, 0.1282, 0.5803], ["Al", 0.85, 0.6132, 0.8962], ["Al", 0.8992, 0.3729, 0.8374], ["O", 0.7187, 0.9961, 0.9511], ["Al", 0.1222, 0.8787, 0.5417], ["Al", 0.6217, 0.5103, 0.8442], ["Al", 0.2364, 0.0686, 0.6938], ["Al", 0.7739, 0.769, 0.7344], ["O", 0.6901, 0.226, 0.7868], ["O", 0.3704, 0.8767, 0.4578], ["O", 0.1119, 0.4429, 0.5326], ["O", 0.5843, 0.2617, 0.5471], ["O", 0.7552, 0.0482, 0.5379], ["N", 0.8729, 0.2452, 0.8752], ["O", 0.4761, 0.7604, 0.9498], ["Al", 0.8908, 0.9266, 0.6017], ["O", 0.7715, 0.5193, 0.6388], ["O", 0.8524, 0.7748, 0.7945], ["O", 0.897, 0.5243, 0.5642], ["Al", 0.4105, 0.8041, 0.584], ["O", 0.2663, 0.8972, 0.6991], ["N", 0.903, 0.8559, 0.978], ["O", 0.0017, 0.5703, 0.7828], ["O", 0.5396, 0.9963, 0.8082], ["Al", 0.7381, 0.2033, 0.535], ["Al", 0.5908, 0.3385, 0.7582], ["N", 0.1831, 0.1626, 0.7446], ["Al", 0.0336, 0.1521, 0.6094], ["Al", 0.9266, 0.9079, 0.7765], ["O", 0.5736, 0.3726, 0.8681], ["O", 0.4832, 0.8512, 0.6366], ["Al", 0.091, 0.4376, 0.6498], ["O", 0.0582, 0.9202, 0.4915], ["Al", 0.6484, 0.8782, 0.6432], ["O", 0.9117, 0.9967, 0.8974], ["O", 0.7305, 0.8854, 0.5945], ["O", 0.748, 0.2923, 0.6364], ["N", 0.1591, 0.1079, 0.9818], ["O", 0.9331, 0.2214, 0.9569], ["O", 0.2321, 0.6317, 0.8333], ["Al", 0.4988, 0.8697, 0.7739], ["O", 0.5219, 0.8836, 0.5496], ["Al", 0.1296, 0.5176, 0.8134], ["O", 0.494, 0.3958, 0.4743], ["O", 0.2745, 0.2769, 0.4892], ["O", 0.1285, 0.1227, 0.4541], ["O", 0.997, 0.5696, 0.4814], ["O", 0.0134, 0.5679, 0.6353], ["Al", 0.3458, 0.6, 0.8784], ["O", 0.347, 0.8002, 0.7813], ["N", 0.8519, 0.0499, 0.8021], ["N", 0.8295, 0.4913, 0.9402], ["O", 0.3466, 0.4331, 0.8684], ["Al", 0.4224, 0.0283, 0.8586], ["N", 0.3398, 0.903, 0.9852], ["O", 0.9366, 0.3062, 0.7834], ["O", 0.5653, 0.2244, 0.7122], ["O", 0.0497, 0.4267, 0.7057], ["Al", 0.1449, 0.2678, 0.8567], ["N", 0.4409, 0.6493, 0.706], ["Al", 0.8376, 0.1836, 0.7649], ["O", 0.061, 0.4102, 0.8504], ["O", 0.5717, 0.4949, 0.7902], ["N", 0.7354, 0.7623, 0.9052], ["Al", 0.4281, 0.3099, 0.8404], ["O", 0.6103, 0.7615, 0.7622], ["O", 0.3821, 0.137, 0.6783], ["Al", 0.8438, 0.3306, 0.9279], ["Al", 0.5576, 0.2646, 0.9104], ["Al", 0.6538, 0.4169, 0.6575], ["Al", 0.466, 0.2792, 0.5846], ["O", 0.2927, 0.9791, 0.8285], ["Al", 0.5967, 0.6768, 0.9253], ["Al", 0.1348, 0.6827, 0.9208], ["O", 0.8939, 0.0776, 0.6278], ["Al", 0.5289, 0.0746, 0.6958], ["Al", 0.795, 0.1129, 0.9168], ["N", 0.4778, 0.084, 0.4878], ["N", 0.1101, 0.6811, 0.9798], ["Al", 0.3108, 0.5456, 0.7031], ["Al", 0.5325, 0.2464, 0.4903], ["O", 0.2771, 0.2425, 0.8252], ["N", 0.8862, 0.3781, 0.4632], ["O", 0.6572, 0.0381, 0.6627], ["O", 0.2723, 0.7749, 0.8911], ["O", 0.9265, 0.6847, 0.7048], ["O", 0.3384, 0.3781, 0.5701], ["Al", 0.8577, 0.3964, 0.6045], ["O", 0.61, 0.4441, 0.7123], ["N", 0.4943, 0.3797, 0.6334], ["O", 0.4758, 0.1769, 0.8707], ["N", 0.1092, 0.888, 0.7836], ["O", 0.8611, 0.1918, 0.7105], ["Al", 0.7871, 0.1497, 0.6631], ["O", 0.8462, 0.9131, 0.7275], ["O", 0.1639, 0.091, 0.6423], ["O", 0.2396, 0.6828, 0.4825], ["O", 0.6986, 0.2416, 0.9358], ["Al", 0.131, 0.601, 0.5102], ["Al", 0.1747, 0.0511, 0.7964], ["Al", 0.2393, 0.8152, 0.8281], ["N", 0.4146, 0.2796, 0.9513], ["Al", 0.6561, 0.9131, 0.9015], ["O", 0.518, 0.6147, 0.8775], ["O", 0.0315, 0.9672, 0.5782], ["O", 0.4984, 0.9094, 0.8893], ["Al", 0.3683, 0.8799, 0.9262], ["O", 0.0066, 0.3177, 0.6235], ["O", 0.7303, 0.803, 0.4971], ["O", 0.6194, 0.6122, 0.4603]]}, "definitions": "The barrier for holes is the channel's valence edge less the insulator's, and that for electrons is the insulator's conduction edge less the channel's. By our own rule, the glass's valence edge passes over one filled level for every 20 anions, which in oxides usually puts it 0.2 to 0.7 eV under the highest, and with nitrogen can put it further. Its conduction edge passes over up to as many empty levels that are spread over fewer than ten atoms.", "run_times": ["r²SCAN and HSE06 on the channel's crystal in our DFT code (8 atoms): 26 s on 16 vCPUs (Intel Xeon).", "melt, quench and vibrations of the glass with PET-MAD, 6 runs (130 atoms): 1,934 to 3,005 s each on 4 vCPUs (AMD EPYC).", "r²SCAN relaxation of the glass in our DFT code, 6 runs (130 atoms): 76 to 394 s each on 16 vCPUs (AMD EPYC, Intel Xeon).", "levels of the glass in our DFT code, once with HSE06 and twice with dielectric-dependent PBE0, 6 runs (130 atoms): 138 to 437 s each on 16 vCPUs (AMD EPYC, Intel Xeon).", "melt and quench of the insulator on the channel with PET-MAD, 10 runs (242 atoms): 604 to 11,287 s each on 16 vCPUs (AMD EPYC, Intel Xeon).", "r²SCAN relaxation of the stack in our DFT code, 10 runs (242 atoms): 94 to 238 s each on 16 vCPUs (AMD EPYC, Intel Xeon)."]}